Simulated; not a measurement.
{"formula": "CrI3", "space_group": "C2/m", "property": "one free layer's structure and bands, and the energy to peel it off the crystal", "method": {"name": "r²SCAN+U+rVV10 (U = 1 eV on Cr), with HSE06 for the gap that is marked so", "program": "dft", "known_error": "Layers with moments or a Hubbard U are all but untested against measurement, and in our tests of r²SCAN+rVV10 on others its exfoliation energies lay within the wide scatter of measurements for three crystals and 35% under the one measurement for a fourth, the gaps of 11 monolayers were on average a fifth narrower than tunnelling spectra give on a substrate (which itself narrows them), and the ionisation energies of three dichalcogenides were within 0.15 eV of the usual values on a substrate, so that with the narrow gaps their affinities came out 0.4 to 0.6 eV too large, while wide-gap BN's ionisation energy was 1.5 eV too small. Those tests were all without HSE06."}, "notes": ["The layer's gap and levels depend on the Hubbard U, and on the program: in our tests on three such layers, two programs' gaps differed by 0.03 to 0.5 eV.", "The layer's other figures leave out spin–orbit coupling.", "The free layer keeps the order of spins that it has within the crystal, and no other was tried.", "The shortest contact between the crystal's layers is I–I.", "The layer was relaxed with about 14 Å of vacuum between its images, keeping its symmetry, and wasn't tested for distortions or unstable vibrations. Its cell is converged to about 0.3% by its stress, with any steps made between relaxations in fixed cells.", "The space group and the ground state are the bulk crystal's, as are the sizes of the errors in the later notes, though their warnings about the method hold for the layer too.", "The remaining notes are on the crystal's structure and ground state.", "In our tests on five chlorides and bromides, the gap in r²SCAN with a U was up to 1.5 eV too narrow.", "With spin–orbit coupling a gap in r²SCAN+U+rVV10 is usually too narrow, so it needn't be nearer the real one than the gap without.", "r²SCAN+U+rVV10 can choose the wrong magnetic order, or give one to a crystal that really has none."], "caution": "Some of these results are doubtful; see the notes after them.", "structure": {"free_layer": {"layer_group_in_its_standard_setting": "p-31m", "cell": {"a": 6.913, "b": 6.913, "gamma": 120.0}, "columns": ["element", "x", "y", "height_Å", "moment_within_its_sphere_μB"], "atoms": [["Cr", 0.3333, 0.6667, 0.0, 3.18], ["Cr", 0.6667, 0.3333, 0.0, 3.18], ["I", 0.0, 0.6474, -1.573, -0.1], ["I", 0.3526, 0.3526, -1.573, -0.1], ["I", 0.6474, 0.0, -1.573, -0.1], ["I", 0.0, 0.3526, 1.573, -0.1], ["I", 0.3526, 0.0, 1.573, -0.1], ["I", 0.6474, 0.6474, 1.573, -0.1]], "relaxed_in": "r²SCAN+U+rVV10 (U = 1 eV on Cr)"}, "bulk_crystal": {"cell": {"a": 6.915, "b": 11.972, "c": 7.027, "beta": 108.31}, "sites": [["Cr", "4g", 0, 0.1666, 0], ["I", "4i", 0.2229, 0, 0.2378], ["I", "8j", 0.2498, 0.1756, 0.7657]], "relaxed_in": "r²SCAN+U+rVV10 (U = 1 eV on Cr)", "starting_structure": "a calculated one from the Open Quantum Materials Database"}}, "values": {"exfoliation_energy_meV_per_Å2": 13.8, "exfoliation_energy_meV_per_atom": 71, "layer_band_gap_eV": 1.38, "layer_gap_is_direct": true, "layer_valence_top_at": "Γ", "layer_conduction_bottom_at": "Γ", "layer_band_gap_hse06_eV": 2.0, "layer_band_gap_with_spin_orbit_eV": 1.0, "layer_ionisation_energy_eV": 6.12, "layer_electron_affinity_eV": 4.74, "layer_magnetic_order": "ferromagnetic", "layer_net_moment_μB_per_formula_unit": 3.0, "layer_thickness_between_outermost_nuclei_Å": 3.15, "layer_strain_when_freed_percent": 0.0, "layer_spacing_in_the_crystal_Å": 6.67, "shortest_contact_between_layers_Å": 4.14}, "ground_state": {"method": "r²SCAN+U+rVV10", "program": "dft", "energy_above_hull_meV_per_atom": 0, "magnetic_order": "ferromagnetic", "kind_of_order_is_decided_in_this_method": false}, "notes_on_the_results": {"notes": ["Where the edges lie is less sure than the gap, since other valleys may come close.", "In HSE06, by the DFT code, at the same positions and without spin–orbit coupling, the layer's gap is 2.00 eV. The crystal's gap in HSE06 is 1.74 eV.", "In the DFT code's r²SCAN+U+rVV10, the layer's gap is 1.00 eV with spin–orbit coupling and 1.38 eV without. The run with the coupling was started with the spins along the layer's normal.", "The remaining notes are on the crystal's structure and ground state.", "The magnetic order is undecided, since the lowest states are too close to rank with confidence.", "The gap depends on the order: in r²SCAN+U+rVV10 and on the same k-points, another state, with opposed spins and no net moment, has a gap that is 0.21 eV wider."]}, "run_times": {"this_property": ["r²SCAN+U+rVV10 single point, 6 runs (8 atoms, spin-polarised): from 20 s to 29 s (both of those: 16 k-points, cell with vacuum) on 4 vCPUs (AMD EPYC), summing to 2.5 min.", "r²SCAN+U+rVV10 single point, 3 runs (8 atoms, 4×4×4 k-mesh, spin-polarised): 11 to 12 s each on 16 vCPUs (AMD EPYC), summing to 35 s.", "r²SCAN+U+rVV10 relaxation in a fixed cell, 2 runs (8 atoms, 16 k-points, spin-polarised, cell with vacuum): 13 s (4 steps) and 14 s (3 steps) on 16 vCPUs (AMD EPYC).", "r²SCAN+U+rVV10 single point with band energies, 4 runs (8 atoms, 16 k-points, spin-polarised, cell with vacuum): from 11 s (bands at 11 k-points) to 16 s (bands at 28 k-points) on 16 vCPUs (AMD EPYC), summing to 56 s.", "r²SCAN+U+rVV10 single point with band energies (8 atoms, 12 k-points, bands at 9 k-points, spin-polarised, cell with vacuum): 41 s on 4 vCPUs (AMD EPYC).", "HSE06 single point with band energies, 2 runs (8 atoms, spin-polarised): 44 s (12 k-points, bands at 2 k-points, cell with vacuum) and 46 s (3×3×3 k-mesh, bands at 5 k-points) on 16 vCPUs (AMD EPYC).", "r²SCAN+U+rVV10+SOC single point with band energies, 2 runs (8 atoms, 12 k-points, cell with vacuum): 1.7 min (bands at 9 k-points) and 2.2 min (with a search for the band edges over many further k-points) on 16 vCPUs (AMD EPYC).", "Together these used 2.2 vCPU-hours."]}}